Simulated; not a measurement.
{"formula": "CaSe", "space_group": "Fm-3m", "property": "the electronic and static permittivities, Born charges and optical vibrations at Γ", "method": {"name": "the dielectric response, starting from the crystal as relaxed in r²SCAN+rVV10", "program": "our DFT code", "run_in": "r²SCAN+rVV10", "as_run": ["Our DFT code calculated the response to a field by perturbation theory in r²SCAN, and the vibrations at Γ from displacements in r²SCAN+rVV10, for the relaxed crystal."], "by_quantity": ["birefringence: r²SCAN, of the electrons alone, at long wavelengths; in size", "electronic permittivity: r²SCAN", "refractive index: r²SCAN, of the electrons alone, at long wavelengths"], "in_general": "Perturbation theory gives the electronic permittivity and, except in most magnets, the Born charges. Where it can't take the ground state's functional, another stands in. Harmonic vibrations give the ions' part. Against measurements, r²SCAN's electronic permittivity was typically 5% off (HSE06's 2%), at worst 31% high or 66% low, and the top frequency 3%. Across 120 crystals, r²SCAN's static permittivity was typically 4% off below 20, and 21% above. Our DFT code gives the electrons' response and force constants. A repeat uses VASP. Our own scripts take slopes where runs give only forces or Berry phases, impose symmetry and sum rules, find the modes, and apply Gonze and Lee's formulas."}, "notes": ["Our DFT code calculated the response to a field by perturbation theory in r²SCAN, and the vibrations at Γ from displacements in r²SCAN+rVV10, for the relaxed crystal."], "values": {"electronic_permittivity": "5.11 (in r²SCAN)", "static_permittivity": 10.8, "refractive_index": "2.26 (in r²SCAN)", "birefringence": "0 (in r²SCAN)", "lowest_optical_vibration_at_Γ_in_cm⁻¹": 186, "highest_vibration_at_Γ_without_the_longitudinal_shift_in_cm⁻¹": 186, "highest_vibration_at_Γ_with_the_longitudinal_shift_in_cm⁻¹": 269}, "structure": {"cell": {"a": 5.909}, "sites": [["Ca", "4a", 0, 0, 0], ["Se", "4b", 0.5, 0.5, 0.5]], "relaxed_in": "r²SCAN+rVV10", "starting_structure": "a measured one from the Crystallography Open Database"}, "notes_on_the_results": {"notes": ["Electronic permittivity ε∞, with the ions held: 5.11. Well below the gap and above the vibrations, the mean gives a refractive index of 2.260.", "Born charges in e, as means over directions: Ca +2.33, Se −2.33.", "Static permittivity, with the ions free and the cell held: 10.8. The ions' part comes from the vibration at 186 cm⁻¹, whose kinetic energy is 66% Ca and 34% Se.", "Optical vibrations at Γ, without the longitudinal shift, in cm⁻¹: 186* (×3). Those marked * are infrared-active. With the field that a long polar wave brings, the highest frequency in any direction is 269 cm⁻¹."]}, "run_times": {"this_calculation": ["Our DFT code, r²SCAN+rVV10 finite-difference Γ-point phonons with their ground state (2 atoms, 6×6×6 k-mesh): 8 s on 4 vCPUs (AMD EPYC 9R45).", "Our DFT code, r²SCAN DFPT permittivity and Born charges with their ground state (2 atoms, 6×6×6 k-mesh, 6×6×6 k-mesh for the field's response in a reduced basis): 18 s on 4 vCPUs (Intel Xeon 6975P-C).", "Together these used 1.7 vCPU-minutes."]}}